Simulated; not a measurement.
{"formula": "TbRhO3", "space_group": "Pnma", "property": "surface energy and band edges", "of": {"face": "(0 0 1)", "termination": "2 O, with O at 0.25 Å beneath it as cut"}, "method": {"name": "r²SCAN on a slab, with HSE06 for the band edges that are marked so", "program": "our DFT code", "known_error": "In our tests on ten faces, ionisation energies were on average 0.4 eV off in HSE06 and 0.8 in r²SCAN, and up to 1.1 and 1.7 too low (MgO), and seven faces' affinities 0.3 and 0.4 eV off on average, and up to 0.9 and 1.2; the surface energy is untested."}, "notes": ["The band edges are the crystal's own, and leave out the face's states in the gap.", "The cut breaks 13.7 Tb–O (2.23 to 2.47 Å) and 9.1 Rh–O (2.07 Å) bonds per nm², for the two new faces together.", "The band edges leave out the 4f levels of Tb, which may really lie in the gap and set the ionisation energy or the affinity.", "The slab is bare and stoichiometric. A learned potential (PET-OMat) chose its cut and starting positions, from which r²SCAN relaxed it, with its middle held. A reconstruction may have been missed.", "The remaining notes are on the crystal's structure and ground state.", "Tb is calculated as trivalent, with its 4f electrons held in the core, so their moment and levels are left out. Its PAW file is pslibrary's, regenerated with an added f projector that was set by agreement with VASP.", "Tb's filled 4f level can really lie above the anions' bands, and narrow the gap greatly.", "In our tests on compounds of Rh, Ir, Pd, Pt or Au with oxygen or a halogen, the gap in r²SCAN was typically 30 to 50% narrower than HSE06's, which may itself be too wide."], "structure": {"cell": {"a": 5.774, "b": 7.596, "c": 5.228}, "sites": [["Tb", "4c", 0.0844, 0.25, 0.4696], ["Rh", "4a", 0, 0, 0], ["O", "4c", 0.4519, 0.25, 0.6298], ["O", "8d", 0.191, 0.5599, 0.6772]], "relaxed_in": "r²SCAN", "starting_structure": "a measured one from the Crystallography Open Database", "slab": {"atoms": 60, "thickness_A": 15.7, "surface_cell": {"a": 5.77, "b": 7.6, "gamma": 90.0}}}, "values": {"surface_energy_J_per_m2": 1.89, "ionisation_energy_eV": 4.93, "electron_affinity_eV": 3.77, "ionisation_energy_hse06_eV": 5.84, "electron_affinity_hse06_eV": 3.26, "gap_at_face_eV": 0.54, "filled_surface_states_above_valence_top_eV": 0.24, "empty_surface_states_below_conduction_bottom_eV": 0.37, "tensile_surface_stress_averaged_over_directions_N_per_m": 1.0, "outer_atoms_move_out_from_slab_middle_A": {"O": -0.14}}, "ground_state": {"method": "r²SCAN", "program": "our DFT code", "energy_above_hull_meV_per_atom": 0, "magnetic_order_without_4f_moments": "none"}, "run_times": {"this_property": ["The learned potential PET-OMat, first guess at the structure, which DFT may not use (20 atoms): 12 s on 4 vCPUs (Intel Xeon).", "The learned potential PET-OMat, screening and relaxations of candidate slabs, 4 runs (at most 128 atoms): from 1.8 min (1 face) to 9.3 min (14 faces) on 16 vCPUs (AMD EPYC), summing to 16 min.", "Our DFT code, r²SCAN relaxation in a fixed cell, 6 runs (cell with vacuum): from 24 s (40 atoms, 9 k-points, 5 steps) to 46 s (60 atoms, 20 k-points, 6 steps) on 16 vCPUs (AMD EPYC), summing to 3.3 min.", "Our DFT code, r²SCAN single point, 9 runs: from 19 s (40 atoms, 20 k-points, cell with vacuum) to 15 min (60 atoms, 110 k-points, cell with vacuum) on 16 vCPUs, summing to 20 min.", "Our DFT code, r²SCAN single point, 7 runs: from 13 s (20 atoms, 4×4×4 k-mesh) to 42 s (40 atoms, 12 k-points, cell with vacuum) on 4 vCPUs, summing to 3.5 min.", "Our DFT code, r²SCAN single point with band energies, 3 runs (60 atoms, cell with vacuum): from 56 s (20 k-points, bands at 22 k-points) to 2.7 min (30 k-points, bands at 28 k-points) on 16 vCPUs, summing to 4.7 min.", "Our DFT code, r²SCAN single point with band energies, 2 runs (20 atoms, bands at 1 k-point): 9 s (36 k-points) and 12 s (90 k-points) on 4 vCPUs (AMD EPYC).", "Our DFT code, HSE06 single point with band energies (20 atoms, 90 k-points, bands at 3 k-points): 4.3 min on 16 vCPUs (AMD EPYC).", "Our DFT code, HSE06 single point, 3 runs (40 atoms, cell with vacuum): from 8.8 min (9 k-points) to 15 min (12 k-points) on 16 vCPUs (AMD EPYC), summing to 36 min.", "Together these used 23 vCPU-hours.", "These runs were for 4 cuts of its faces together."]}}